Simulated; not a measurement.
{"formula": "Ba2MgAl3Sn4", "space_group": "P-4m2", "property": "optical response and colour of a metal", "method": {"name": "r²SCAN", "program": "dft", "known_error": "In our tests on 21 metals, its reflectance near 633 nm missed the measured one by 4 percentage points in the median, but by 19 to 28 in copper, TiN and AuAl₂, and in an earlier test by 38 in VN."}, "notes": ["The spectrum is that of independent particles, without local fields or spin–orbit coupling. The free electrons' damping isn't calculated, but taken as 0.1 eV. The transitions between bands are smeared by 0.1 eV, and their lifetimes, which would smooth peaks and dips, are left out.", "A reflectance is a flat surface's at normal incidence, and the colour is that of its mirror reflection in daylight. They and ε are means over polarisations. The film is free-standing and has that mean ε, and the sunlight is AM1.5G. The sphere is far smaller than the wavelength, and a value for a range is a mean over photon energy. The dip is the lowest clear local minimum from 390 to 750 nm, and its place is only rough.", "The lowest plasmon is taken as the first energy at which ε₁ rises through zero with an ε₂ under 2, or under 5 if that zero is sharp. The strongest peak of energy loss can lie far higher. Over 8 eV ε₁ often grazes zero, so the plasmon can be many eV wide, and another zero could have counted. Its energy hasn't been tested against measurement."], "structure": {"cell": {"a": 5.07, "c": 10.88}, "sites": [["Ba", "2g", 0, 0.5, 0.2544], ["Mg", "1a", 0, 0, 0], ["Al", "1b", 0.5, 0.5, 0], ["Al", "2g", 0, 0.5, 0.617], ["Sn", "1c", 0.5, 0.5, 0.5], ["Sn", "1d", 0, 0, 0.5], ["Sn", "2g", 0, 0.5, 0.869]], "relaxed_in": "r²SCAN", "starting_structure": "a calculated one from the Alexandria database"}, "values": {"unscreened_plasma_energy_of_free_electrons_eV": 4.72, "least_unscreened_plasma_energy_over_polarisations_eV": 0.95, "polarisation_of_plasmon_and_onset": "across c", "lowest_plasmon_eV": 11.68, "interband_onset_eV": null, "reflectance_percent": {"450 nm": 59, "550 nm": 56, "633 nm": 53, "650 nm": 52}, "permittivity_at_633_nm": {"ε1": 9.3, "ε2": 24}, "dip_in_reflectance": {"wavelength_nm": 710, "reflectance_percent": 50}, "interband_ε2": {"0.5 eV": 22, "0.75 eV": 22, "1 eV": 15, "1.25 eV": 14, "1.5 eV": 15, "2 eV": 24, "3 eV": 19, "5 eV": 4.5}, "colour_CIELAB": {"L*": 79, "a*": -2, "b*": -3, "C*": 3}, "sunlight_absorbed_by_an_opaque_piece_percent": 42, "daylight_through_a_10_nm_film_percent": 17, "width_of_hyperbolic_range_eV": 0.65, "absorption_of_a_small_sphere_in_water_um2_per_um3": {"400 to 700 nm": 11, "700 to 1350 nm": 5.7}, "mean_interband_ε2_from_800_to_2500_nm": 17}, "ground_state": {"method": "r²SCAN", "program": "dft", "energy_above_hull_meV_per_atom": 52, "magnetic_order": "none"}, "notes_on_the_results": {"notes": ["The free electrons' plasma energy is 4.72 eV (5.7 across c and 0.9 along c). The plasmon is given for light polarised across c, where the crystal conducts best. That polarisation's ε₁ first rises through zero at 1.63 eV, but with an ε₂ of 16 that is too damped to count as a plasmon. The lowest zero that is sharp, or has little loss, is the plasmon at 11.68 eV.", "Up to 8 eV, the mean ε₂ of the transitions between bands has a local peak of 26 at 2.2 eV. For light polarised across c, the ε₂ of the transitions between bands is already over 1 at 0.3 eV, the lowest energy that is looked at, so no onset is given. A clear window, in which it stays under 1 just above the plasmon, is looked for only where the plasmon lies under 5 eV.", "At 633 nm, depending on the polarisation, it reflects 51% across c and 57% along c, a contrast of 6 points.", "The absorption of a small sphere of it in water has no strong, clear peak between 0.5 and 5 eV, but rises to 104 μm² per μm³ by 5 eV. The sphere's plasmon needs ε₁ near −3.5 and a small ε₂.", "From 0.36 eV to 1.01 eV the crystal is hyperbolic: ε₁ is negative for one polarisation and positive for another, and in both larger in size than ε₂. The loss matters least at 0.60 eV, where ε is −72 + 41i across c and 21 + 15i along c. Its lower end is set by the positive ε₁, and just beyond it ε is 20 + 21i along c. Its upper end is set by the negative ε₁, and just beyond it ε is −20 + 20i across c."]}, "run_times": {"this_property": ["r²SCAN single point with independent-particle optics (10 atoms, 216 k-points, 137 bands, k·p interpolation between the k-points): 1.8 min on 4 vCPUs (AMD EPYC)."]}}